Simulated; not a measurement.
{"formula": "Ba6As2PCl3", "space_group": "C2/m", "property": "refractive index and optical absorption", "method": {"name": "r²SCAN+rVV10 by independent particles, moved to HSE06's gap, without excitons, local fields, phonons or spin–orbit coupling", "program": "dft", "known_error": "In our tests on 54 crystals with direct gaps over 1.2 eV, it missed the refractive index measured below the gap by 3% on average, while Abbe numbers were about a quarter too high, and absorption near the edge was often only half the measured."}, "notes": ["The onsets share the error of HSE06's gap. In our tests on 150 semiconductors to which it gave 1 to 4 eV, HSE06 missed the measured gap by 0.3 eV on average, and was up to about 1 eV too narrow in ionic ones.", "Coordinates of k are in the reciprocal axes of the conventional cell.", "The remaining notes are on the crystal's structure and ground state.", "The gap in r²SCAN+rVV10 is typically 20 to 30% too narrow, by our tests."], "structure": {"cell": {"a": 8.14, "b": 14.1, "c": 7.908, "beta": 110.07}, "sites": [["Ba", "4i", 0.2525, 0, 0.7706], ["Ba", "8j", 0.2413, 0.1645, 0.2303], ["As", "4g", 0, 0.3333, 0], ["P", "2a", 0, 0, 0], ["Cl", "2d", 0, 0.5, 0.5], ["Cl", "4h", 0, 0.1668, 0.5]], "relaxed_in": "r²SCAN+rVV10", "starting_structure": "a calculated one from the Alexandria database"}, "values": {"refractive_index_at_long_wavelengths": 2.36, "electronic_permittivity": 5.56, "refractive_index_at_589_nm": 2.7, "refractive_index_at_589_nm_by_polarisation": {"along a": 2.69, "along b": 2.69, "perpendicular to the ab plane": 2.71}, "birefringence_at_long_wavelengths": 0.014, "birefringence_at_589_nm": 0.019, "abbe_number": null, "onset_of_direct_absorption_at_1_per_μm_eV": 1.77, "onset_above_band_gap_eV": 0.05, "onset_of_direct_absorption_at_10_per_μm_eV": 2.46, "direct_absorption_at_589_nm_per_μm": 7.7, "efficiency_of_an_ideal_solar_cell_0.5_μm_thick_by_direct_absorption_percent": 26.5}, "ground_state": {"method": "r²SCAN+rVV10", "program": "dft", "energy_above_hull_meV_per_atom": 0, "magnetic_order": "none"}, "notes_on_the_results": {"notes": ["Every transition is moved up by 0.47 eV, which makes the least direct gap 1.76 eV, as in HSE06. The band gap in HSE06 is 1.72 eV, and without phonons nothing is absorbed between the two.", "The transition across r²SCAN+rVV10's least direct gap, at the zone-boundary point k = (0.5, 0.5, −0.5), is weak: its Kane energy 2|p|²/m is 0.47 eV, as a mean over polarisations. The first transition at that point whose mean Kane energy is 1 eV or more lies 1.60 eV higher.", "Some polarisation reaches 1 per μm at 1.76 eV, and at 1.89 eV all of them do, a spread of 0.12 eV. The first polarisation lies along a and the last perpendicular to the ab plane, 90° apart.", "Up to 9 eV, the mean ε₂, smoothed by 0.1 eV, has 5 peaks, of which the lowest in energy and the most prominent are 4.2 at 2.9 eV, 4.5 at 4.0 eV, 5.8 at 5.6 eV and 5.6 at 6.7 eV.", "Light of 589 nm lies above the direct gap, so the index there is the real part of a complex one, which we haven't tested and which can change fast with the wavelength. The mean index doesn't rise from 656 nm to 486, where it is 2.79 and 2.74, so it has no Abbe number.", "Sunlight (AM1.5G) offers 21.9 mA/cm² above the band gap of 1.72 eV, of which a film 500 nm thick on a mirror, with no reflection at its front, absorbs 20.2. With only the radiative loss of a perfect absorber with that gap, a film's efficiency would be 26.5%."]}, "run_times": {"this_property": ["HSE06 single point with band energies (12 atoms, 36 k-points, bands at 3 k-points): 26 s on 32 vCPUs (Intel Xeon).", "r²SCAN+rVV10 single point with independent-particle optics (12 atoms, 36 k-points, 161 bands, k·p interpolation between the k-points): 3.1 min on 4 vCPUs (Intel Xeon).", "r²SCAN+rVV10 single point with independent-particle optics (12 atoms, 36 k-points, 1 k-point for the optics, 51 empty bands): 69 s on 4 vCPUs (Intel Xeon).", "Together these used 31 vCPU-minutes."]}}